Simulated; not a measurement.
{"formula": "GeO2", "space_group": "P3_121", "property": "point defect", "of": {"defect": "Al on Ge's site"}, "method": {"name": "HSE06 supercell at one k-point, with the atoms relaxed from where r²SCAN left them after a search in PBEsol, and corrected for its size, with r²SCAN's changes of energy in a larger supercell of 162 atoms", "program": "VASP 6.6.1, with our DFT code for the band gap and the permittivities, and pydefect 0.10.1 for the correction", "known_error": "Only two deep acceptors' levels were checked, which were 0.06 and 0.13 eV deeper than measured; it binds localised holes less deeply than our study in r²SCAN, by up to 2 eV in the widest gaps; those tests had no larger supercell and no relaxation in the hybrid."}, "notes": ["Charges from +3 to −1 were calculated, in a supercell of 72 atoms whose images lie 10.0 Å apart. There, at one mean-value k-point, away from Γ, VASP relaxed 25 defect structures with PBEsol, and then, with r²SCAN, the best at each charge that the defect held. A relaxation stops, often at its first step in the second functional, once it is predicted to gain under 4 meV more in the first or 8 meV in the second, and that gain is counted. One that runs out of steps may have up to 50 meV left. The size correction (after Kumagai and Oba) uses a static permittivity of 5.9 to 6.0 by axis.", "The remaining notes are on the crystal's structure and ground state.", "A real form can lie above another if it is made at high pressure or temperature. DFT can also misrank two forms, as r²SCAN puts rutile above anatase, and hcp Co above bcc.", "The gap in r²SCAN is typically 20 to 30% too narrow, by our tests."], "caution": "Some of these results are doubtful; see the notes after them.", "values": {"host_band_gap_eV": 5.59, "stable_charges": null, "transition_levels": [{"charges": "+2/0", "above_valence_band_eV": null, "below_conduction_band_eV": null}, {"charges": "0/-1", "above_valence_band_eV": 1.56, "below_conduction_band_eV": 4.04}], "capture_of_a_carrier": {"charge_before": 0, "captures": "electron", "zero_phonon_line_eV": 4.04, "relaxation_energy_eV": 1.29, "mean_phonon_energy_meV": 69, "huang_rhys_factor": 18.6, "classical_barrier_to_nonradiative_capture_eV": 1.45, "emission_peak_if_radiative_eV": 2.74, "emission_width_at_300_K_eV": 0.76}}, "structure": {"cell": {"a": 4.988, "c": 5.676}, "sites": [["Ge", "3a", 0.4511, 0, "1/3"], ["O", "6c", 0.093, 0.6969, 0.4233]], "relaxed_in": "r²SCAN", "starting_structure": "a measured one from the Crystallography Open Database"}, "ground_state": {"method": "r²SCAN", "program": "our DFT code", "energy_above_hull_meV_per_atom": 58, "magnetic_order": "none"}, "notes_on_the_results": {"notes": ["VASP then relaxed the perfect cell and six of the defect's structures in HSE06, on the same lattice. The perfect cell's atoms moved by up to 0.02 Å, which gained 0.11 eV, and the defect's structures were given the same moves beforehand. The valence-band top is the perfect cell's highest level, moved by r²SCAN's step from its k-point to the true top. The gap of 5.59 eV is HSE06's by our DFT code on r²SCAN's structure, plus the 0.13 eV by which relaxing widened it at the cell's k-point.", "The study in r²SCAN has these doubts. At a charge of +2, but for the move of the valence-band top to HSE06's, holes are bound hardly more deeply than in the perfect crystal, if at all, and may lie on the host. So that charge isn't counted. The closed shell at a charge of +1 came out unstable beside a stable open one, from whose structure it wasn't started. So a lower form or spin of it may have been missed, and its energy and levels aren't settled. By this method a hole also traps itself in the perfect crystal, by 0.81 eV, so no more than the rest of its depth binds it to the defect. Whether a charge more positive than +1 is stable isn't known, since that turns on an energy that this method can't give. The hybrid started only from its structures, so a level beside a charge of +2 and +1 isn't settled here either.", "With r²SCAN, VASP also relaxed the states that are stable or nearly so in a larger supercell, of 162 atoms whose images lie 14.3 Å apart, and corrected them likewise. That changed their energies by +1.13 eV at +3, +1.01 eV at +2, −0.02 eV at +1, −0.02 eV at 0 and 0.00 eV at −1. HSE06 wasn't run in that cell, and its energies at those charges are given the same changes.", "As the Fermi level rises through the gap, the defect's charge seems to go from +2 to 0, then −1. (+2/0) isn't settled, and came out 0.93 eV above the valence-band top and 4.66 eV below the conduction-band bottom. It takes more than one electron at once (negative U), and there the charge +1 lies 0.27 eV higher. (0/−1) lies 1.56 eV above the valence-band top and 4.04 eV below the conduction-band bottom.", "Counting from the valence-band top, the study from r²SCAN's energies, in HSE06's gap of 5.46 eV on r²SCAN's structure, has (+2/0) unsettled at 0.38 eV; (0/−1) at 2.25 eV. That study's energy at a charge of 0 isn't plain r²SCAN's, whose self-interaction tends to spread a carrier. The trapped hole's energy is taken from its orbital, as calculated in the same structure without that carrier. Not all of that study's levels are settled.", "At a charge of −1, it has 4 O at 1.74 Å, where Ge had 4 O at 1.74 Å. At a charge of 0, with one unpaired electron and 75% of the atoms' spin on one O, it has 4 O at 1.71 to 1.87 Å, where Ge had 4 O at 1.74 Å. At a charge of +2, with one unpaired electron and 98% of the atoms' spin on two O, it has 4 O at 1.69 to 1.83 Å, where Ge had 4 O at 1.74 Å, and 2 Ge atoms have moved 1.3 Å away from the defect's site.", "At a charge of +1 it can rearrange, but the best such structure that was found misses being stable by 0.27 eV where it comes nearest: it has 4 O at 1.68 to 1.96 Å, where Ge had 4 O at 1.74 Å, and lies 1.2 Å off the site, and one O atom has moved 1.0 Å towards the defect's site.", "The defect's own relaxation in HSE06 gained 0.28 eV at +3, 0.06 eV at +2, 0.02 eV at +1, 0.03 eV at 0 and 0.01 eV at −1. With self-interaction taken out, the study in r²SCAN traps a hole 2.25 eV from the valence-band top, at a charge of 0. Methods can differ by half an eV or more on such a carrier, even on one structure.", "At a charge of 0 the defect can capture an electron from the conduction-band bottom, which frees 4.04 eV. The atoms then move, by 2.4 amu^½ Å in mass-weighted distance, and give 1.29 eV to phonons, so the emission peaks at 2.74 eV. Of that relaxation, 0.34 eV is the correction for the cell's size, mostly for the ions' polarisation beyond it. The motion and its forces are only those within the cell. By the forces that set off that motion, the phonons' mean energy is 69 meV, and so the Huang–Rhys factor is 19. That makes the band 0.71 eV wide at half its height in the cold, and 0.76 eV at 300 K. The two states' parabolas cross 1.5 eV up, which is the classical barrier to capture without light. Any error in HSE06's gap passes into these energies. Stiff modes rule the phonons' mean energy, so the Huang–Rhys factor is a lower bound. In our one test, HSE06 put the emission of C in GaN 0.6 eV too low.", "At a charge of +3 and +2 the larger supercell changed the energy by far more than is usual, so the two cells may have relaxed to different structures, and the energies and levels there are less sure. Only the nearest neighbours are listed, so longer bonds may be left out.", "HSE06 often makes so wide a gap too narrow, by a few tenths of an eV or, in the widest, by over 2 eV, so levels may lie further from one edge or both than is given, and one just inside the true gap may be missed.", "The remaining notes are on the crystal's structure and ground state.", "The crystal lies 58 meV per atom above another structure of this formula, one from the Materials Project in space group P4_2/mnm."]}, "run_times": {"this_property": ["Our DFT code, r²SCAN single point (9 atoms, 100 k-points): 4 s on 4 vCPUs (AMD EPYC).", "Our DFT code, HSE06 single point with band energies (9 atoms, 4×4×4 k-mesh, bands at 3 k-points): 20 s on 16 vCPUs (AMD EPYC).", "Our DFT code, r²SCAN single point with band energies (9 atoms, 144 k-points, bands at 4 k-points): 5 s on 4 vCPUs (AMD EPYC).", "Our DFT code, r²SCAN DFPT Γ-point phonons, permittivity and Born charges with their ground state (9 atoms, 100 k-points, 100-point k-mesh for the density and further k-points of its own for the field's response): 9 s on 16 vCPUs (AMD EPYC).", "pydefect, finite-size charge corrections, 44 runs: 2 to 6 s each on 4 vCPUs, summing to 1.9 min.", "Its runs, timed or not, include those on the perfect crystal, and the semilocal search for the defect's structures."]}}